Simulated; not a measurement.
{"material": "monolayer MoSSe (Se side down) on Ti(10-11)", "family": "contacts to monolayer semiconductors", "design": {"channel": "Se-down-MoSSe", "contact": "Ti", "face": "(10-11)"}, "system": "monolayer MoSSe (Se side down) on Ti(10-11)", "channel": "MoSSe (Se side down)", "contact": "Ti", "contact_structure": "hcp", "contact_face": "(10-11)", "method": "One unstrained sheet on a slab of the contact, relaxed in r²SCAN+rVV10 by our DFT code, with 0.1 eV of Gaussian smearing, from a structure that the learned potential PET-MAD had chosen and relaxed. The free sheet's HSE06 band edges, with spin–orbit shifts from r²SCAN in VASP, are placed by the electrostatic potential at the sheet's innermost atoms. The values are the cells' weighted mean.", "check_against_measurements": {"summary": "Against published spectra of 18 monolayers on clean conductors (such as those of Bruix et al.), hole barriers were 0.20 eV off (root mean square, and 0.64 at worst), and the change from one channel to another 0.13 eV off, while three monolayer transistors' electron barriers (Xing et al. and Liu et al.) were 0.16 to 0.63 eV under the calculated ones. The change from one contact to another is much less sure: in those spectra it was 0.23 eV off, no better than predicting no change (0.20), and in devices, mostly of thicker flakes that were calculated as one sheet, it was 0.34 eV off against 0.42, a gain that rests on one laboratory's series, with only 5 of 14 large calculated changes measured at half their size or more. One more measured contact gave no result, as its relaxation didn't settle. A later comparison, with one spectrum each of MoSSe, WSSe, PtTe₂, phosphorene, arsenene and PbI₂ (such as that of Sakano et al.), was worse: their hole barriers were 0.38 eV off (0.73 for phosphorene), and a change of channel 0.41 eV, against 0.73 for predicting none. Beyond those, only the dichalcogenides of Mo and W, PtSe₂, InSe and GaSe were compared. The other properties, the metallic compounds and most of the other contacts weren't.", "properties": {"electron barrier": {"bar": "missed, with an error of 0.23 eV in a change of contact in spectra, against 0.20 for predicting no change, though it met the bar in devices and, over all the spectra, for a change of channel", "least_change_taken_as_resolved": "0.45 eV"}, "hole barrier": {"bar": "missed, with an error of 0.23 eV in a change of contact in spectra, against 0.20 for predicting no change, though it met the bar in devices and, over all the spectra, for a change of channel", "least_change_taken_as_resolved": "0.45 eV"}}, "failed": {"a barrier's change between two contacts, against spectra": "an error in a change of 0.23 eV, against a bar of 0.40 and 0.20 for predicting no change, though it beat that against devices"}}, "limits": "This is an ideal, clean and static contact to an undoped sheet, unlike a metal that is evaporated straight onto one. The free sheet's edges are moved rigidly, which leaves out the contact's screening of the gap and the mixing of their states. Barriers read from transistors can be far lower. Only pure Fe, Co and Ni have spin, and no charge density wave is looked for, though a contact's free top layer can relax into one. The sheet can shift one thin slab's work function by up to about 0.3 eV.", "notes": ["its edges are moved with the potential at its middle, so once carriers enter a band that lies on one side, the barriers can be off by about 0.3 eV"], "caution": "Some of these results are doubtful; see the notes after them.", "definitions": "The electron barrier is the sheet's conduction edge less the Fermi level, and the hole barrier the Fermi level less its valence edge. The spacing is between the two facing planes of atoms. The work of separation parts the two without letting either relax.", "free_sheet": {"structure": "Janus 2H", "lattice_A": [3.237, 3.237], "ionisation_energy_eV": 5.588, "electron_affinity_eV": 3.641}, "values": {"electron_barrier_eV": 0.937, "hole_barrier_eV": 1.01, "work_function_of_slab_underside_eV": 4.049, "vacuum_level_change_on_adding_sheet_eV": 1.157, "rigid_work_of_separation_J_per_m2": 2.569, "spacing_between_outer_planes_A": 1.923}, "cells": [{"contact_thickness": "8 planes", "contact_strains": [0.0347, -0.0064], "area_A2": 63.51, "weight": 0.5, "values": {"electron_barrier_eV": 0.914, "hole_barrier_eV": 1.033, "work_function_of_slab_underside_eV": 4.059, "vacuum_level_change_on_adding_sheet_eV": 1.118, "rigid_work_of_separation_J_per_m2": 2.506, "spacing_between_outer_planes_A": 1.9}, "largest_force_eV_per_A": 0.025, "structure_from_learned_potential": {"cell_A": [[0.0, 5.606, 0.0], [-11.328, -2.803, 0.0], [0.0, 0.0, 26.084]], "symbols": ["Mo", "S", "Se", "Mo", "S", "Se", "Mo", "S", "Se", "Mo", "S", "Se", "Mo", "S", "Se", "Mo", "S", "Se", "Mo", "S", "Se", "Ti", "Ti", "Ti", "Ti", "Ti", "Ti", "Ti", "Ti", "Ti", "Ti", "Ti", "Ti", "Ti", "Ti", "Ti", "Ti", "Ti", "Ti", "Ti", "Ti", "Ti", "Ti", "Ti", "Ti", "Ti", "Ti", "Ti", "Ti", "Ti", "Ti", "Ti", "Ti"], "positions_A": [[-8.63, 5.324, 17.426], [-8.543, 7.071, 19.004], [-8.446, 7.234, 15.476], [-5.137, 5.268, 17.506], [-5.227, 7.027, 19.084], [-5.274, 6.946, 15.588], [-6.836, 7.801, 17.506], [-6.911, 9.857, 18.918], [-6.858, 9.826, 15.977], [-2.065, 5.236, 17.436], [-1.964, 7.074, 18.932], [-2.022, 7.056, 15.553], [-3.675, 7.858, 17.464], [-3.589, 9.785, 18.962], [-3.644, 9.727, 15.651], [1.274, 5.196, 17.434], [1.2, 7.06, 18.905], [1.274, 7.342, 15.345], [-0.36, 8.004, 17.396], [-0.391, 9.878, 18.878], [-0.428, 9.956, 15.61], [0.688, 0.003, 13.714], [-2.203, -0.435, 13.834], [-5.314, -0.922, 13.855], [-7.968, -1.972, 13.742], [-0.667, 2.606, 13.677], [-3.66, 2.188, 13.663], [-6.496, 1.443, 13.359], [-9.205, 0.464, 13.376], [-10.24, -1.238, 11.576], [-1.743, 0.864, 11.576], [-4.575, 0.163, 11.576], [-7.407, -0.538, 11.576], [-11.002, 1.592, 11.383], [-2.506, 3.694, 11.383], [-5.338, 2.994, 11.383], [-8.17, 2.293, 11.383], [-9.151, 0.327, 9.4], [-0.654, 2.429, 9.4], [-3.486, 1.728, 9.4], [-6.319, 1.027, 9.4], [-9.913, -2.449, 9.017], [-1.417, -0.347, 9.017], [-4.249, -1.048, 9.017], [-7.081, -1.748, 9.017], [-8.062, 1.891, 7.327], [-10.894, 1.191, 7.327], [-2.398, 3.293, 7.327], [-5.23, 2.592, 7.327], [-8.824, -0.884, 7.0], [-0.328, 1.218, 7.0], [-3.16, 0.517, 7.0], [-5.992, -0.184, 7.0]]}, "structure_after_dft": {"cell_A": [[0.0, 5.606, 0.0], [-11.328, -2.803, 0.0], [0.0, 0.0, 26.084]], "symbols": ["Mo", "S", "Se", "Mo", "S", "Se", "Mo", "S", "Se", "Mo", "S", "Se", "Mo", "S", "Se", "Mo", "S", "Se", "Mo", "S", "Se", "Ti", "Ti", "Ti", "Ti", "Ti", "Ti", "Ti", "Ti", "Ti", "Ti", "Ti", "Ti", "Ti", "Ti", "Ti", "Ti", "Ti", "Ti", "Ti", "Ti", "Ti", "Ti", "Ti", "Ti", "Ti", "Ti", "Ti", "Ti", "Ti", "Ti", "Ti", "Ti"], "positions_A": [[-8.616, 5.41, 17.432], [-8.654, 7.248, 18.933], [-8.486, 7.351, 15.475], [-5.288, 5.403, 17.601], [-5.323, 7.229, 19.136], [-5.332, 7.168, 15.785], [-6.895, 8.088, 17.552], [-7.017, 10.038, 19.007], [-6.867, 10.01, 15.891], [-2.064, 5.342, 17.443], [-2.023, 7.197, 18.95], [-2.137, 7.202, 15.619], [-3.745, 8.075, 17.531], [-3.633, 9.99, 19.024], [-3.77, 9.948, 15.808], [1.091, 5.383, 17.396], [1.135, 7.22, 18.906], [1.23, 7.391, 15.435], [-0.443, 8.158, 17.406], [-0.444, 10.013, 18.917], [-0.509, 10.017, 15.597], [0.785, 0.001, 13.784], [-2.232, -0.411, 13.871], [-5.147, -1.16, 13.681], [-7.85, -1.992, 13.698], [-0.636, 2.608, 13.714], [-3.604, 2.083, 13.544], [-6.399, 1.358, 13.399], [-9.174, 0.443, 13.41], [-10.24, -1.238, 11.538], [-1.743, 0.864, 11.538], [-4.575, 0.163, 11.538], [-7.407, -0.538, 11.538], [-11.002, 1.592, 11.351], [-2.506, 3.694, 11.351], [-5.338, 2.994, 11.351], [-8.17, 2.293, 11.351], [-9.151, 0.327, 9.389], [-0.654, 2.429, 9.389], [-3.486, 1.728, 9.389], [-6.319, 1.027, 9.389], [-9.913, -2.449, 9.067], [-1.417, -0.347, 9.067], [-4.249, -1.048, 9.067], [-7.081, -1.748, 9.067], [-8.062, 1.891, 7.314], [-10.894, 1.191, 7.314], [-2.398, 3.293, 7.314], [-5.23, 2.592, 7.314], [-8.824, -0.884, 6.988], [-0.328, 1.218, 6.988], [-3.16, 0.517, 6.988], [-5.992, -0.184, 6.988]]}}, {"contact_thickness": "10 planes", "contact_strains": [0.0347, -0.0064], "area_A2": 63.51, "weight": 0.5, "values": {"electron_barrier_eV": 0.96, "hole_barrier_eV": 0.987, "work_function_of_slab_underside_eV": 4.039, "vacuum_level_change_on_adding_sheet_eV": 1.196, "rigid_work_of_separation_J_per_m2": 2.631, "spacing_between_outer_planes_A": 1.946}, "largest_force_eV_per_A": 0.038, "structure_from_learned_potential": {"cell_A": [[0.0, 5.606, 0.0], [-11.328, -2.803, 0.0], [0.0, 0.0, 28.274]], "symbols": ["Mo", "S", "Se", "Mo", "S", "Se", "Mo", "S", "Se", "Mo", "S", "Se", "Mo", "S", "Se", "Mo", "S", "Se", "Mo", "S", "Se", "Ti", "Ti", "Ti", "Ti", "Ti", "Ti", "Ti", "Ti", "Ti", "Ti", "Ti", "Ti", "Ti", "Ti", "Ti", "Ti", "Ti", "Ti", "Ti", "Ti", "Ti", "Ti", "Ti", "Ti", "Ti", "Ti", "Ti", "Ti", "Ti", "Ti", "Ti", "Ti", "Ti", "Ti", "Ti", "Ti", "Ti", "Ti", "Ti", "Ti"], "positions_A": [[-16.479, 2.458, 19.695], [-16.569, 4.217, 21.274], [-16.616, 4.136, 17.778], [-13.406, 2.426, 19.628], [-13.305, 4.264, 21.124], [-13.363, 4.244, 17.744], [-15.016, 5.045, 19.654], [-14.932, 6.974, 21.152], [-14.986, 6.916, 17.841], [-10.07, 2.388, 19.625], [-10.143, 4.252, 21.097], [-10.065, 4.529, 17.534], [-11.702, 5.192, 19.587], [-11.733, 7.067, 21.07], [-11.771, 7.144, 17.803], [-6.85, 2.188, 19.697], [-6.926, 4.245, 21.109], [-6.873, 4.212, 18.168], [-8.645, 5.319, 19.617], [-8.558, 7.066, 21.196], [-8.461, 7.223, 17.67], [0.679, -0.014, 15.908], [-2.215, -0.442, 16.026], [-5.329, -0.923, 16.051], [-7.981, -1.985, 15.934], [-0.67, 2.595, 15.876], [-3.667, 2.184, 15.858], [-6.5, 1.443, 15.545], [-9.206, 0.451, 15.564], [-10.24, -1.238, 13.762], [-1.743, 0.864, 13.762], [-4.575, 0.163, 13.762], [-7.407, -0.538, 13.762], [-11.002, 1.592, 13.554], [-2.506, 3.694, 13.554], [-5.338, 2.994, 13.554], [-8.17, 2.293, 13.554], [-9.151, 0.327, 11.628], [-0.654, 2.429, 11.628], [-3.486, 1.728, 11.628], [-6.319, 1.027, 11.628], [-9.913, -2.449, 11.265], [-1.417, -0.347, 11.265], [-4.249, -1.048, 11.265], [-7.081, -1.748, 11.265], [-8.062, 1.891, 9.413], [-10.894, 1.191, 9.413], [-2.398, 3.293, 9.413], [-5.23, 2.592, 9.413], [-8.824, -0.884, 9.001], [-0.328, 1.218, 9.001], [-3.16, 0.517, 9.001], [-5.992, -0.184, 9.001], [-6.973, 3.456, 7.341], [-9.805, 2.756, 7.341], [-1.309, 4.858, 7.341], [-4.141, 4.157, 7.341], [-7.736, 0.68, 7.0], [-10.568, -0.02, 7.0], [-2.071, 2.082, 7.0], [-4.904, 1.381, 7.0]]}, "structure_after_dft": {"cell_A": [[0.0, 5.606, 0.0], [-11.328, -2.803, 0.0], [0.0, 0.0, 28.274]], "symbols": ["Mo", "S", "Se", "Mo", "S", "Se", "Mo", "S", "Se", "Mo", "S", "Se", "Mo", "S", "Se", "Mo", "S", "Se", "Mo", "S", "Se", "Ti", "Ti", "Ti", "Ti", "Ti", "Ti", "Ti", "Ti", "Ti", "Ti", "Ti", "Ti", "Ti", "Ti", "Ti", "Ti", "Ti", "Ti", "Ti", "Ti", "Ti", "Ti", "Ti", "Ti", "Ti", "Ti", "Ti", "Ti", "Ti", "Ti", "Ti", "Ti", "Ti", "Ti", "Ti", "Ti", "Ti", "Ti", "Ti", "Ti"], "positions_A": [[-17.18, 2.591, 19.835], [-17.175, 4.418, 21.373], [-17.219, 4.384, 18.064], [-13.891, 2.577, 19.683], [-13.899, 4.386, 21.219], [-13.948, 4.445, 17.798], [-15.588, 5.242, 19.761], [-15.487, 7.19, 21.227], [-15.608, 7.149, 18.045], [-10.811, 2.595, 19.701], [-10.769, 4.4, 21.218], [-10.34, 4.644, 17.37], [-12.329, 5.262, 19.668], [-12.342, 7.153, 21.165], [-12.317, 7.217, 17.867], [-7.444, 2.527, 19.82], [-7.535, 4.43, 21.301], [-7.404, 4.398, 18.124], [-9.155, 5.313, 19.719], [-9.199, 7.21, 21.211], [-9.075, 7.296, 18.021], [0.252, -0.065, 15.946], [-2.734, -0.378, 16.1], [-5.692, -1.245, 15.884], [-8.408, -2.055, 15.881], [-0.938, 2.687, 15.903], [-3.697, 2.288, 15.55], [-6.376, 1.495, 15.497], [-9.177, 0.678, 15.624], [-10.24, -1.238, 13.788], [-1.743, 0.864, 13.788], [-4.575, 0.163, 13.788], [-7.407, -0.538, 13.788], [-11.002, 1.592, 13.467], [-2.506, 3.694, 13.467], [-5.338, 2.994, 13.467], [-8.17, 2.293, 13.467], [-9.151, 0.327, 11.589], [-0.654, 2.429, 11.589], [-3.486, 1.728, 11.589], [-6.319, 1.027, 11.589], [-9.913, -2.449, 11.246], [-1.417, -0.347, 11.246], [-4.249, -1.048, 11.246], [-7.081, -1.748, 11.246], [-8.062, 1.891, 9.377], [-10.894, 1.191, 9.377], [-2.398, 3.293, 9.377], [-5.23, 2.592, 9.377], [-8.824, -0.884, 9.028], [-0.328, 1.218, 9.028], [-3.16, 0.517, 9.028], [-5.992, -0.184, 9.028], [-6.973, 3.456, 7.298], [-9.805, 2.756, 7.298], [-1.309, 4.858, 7.298], [-4.141, 4.157, 7.298], [-7.736, 0.68, 6.958], [-10.568, -0.02, 6.958], [-2.071, 2.082, 6.958], [-4.904, 1.381, 6.958]]}}], "notes_on_the_results": {"notes": ["in the first cell, the contact's top layer has slid 0.7 Å out of its crystal's stacking, so the barriers and the step in the vacuum level include any change that this makes in the contact", "in the second cell, the atoms of the sheet's lowest plane lie from 1.42 to 2.17 Å over the contact's top plane, and the barriers are means over places that differ by up to 0.31 eV", "the sheet is polar, so its ionisation energy and affinity are those of the side that faces the contact; on the free sheet's far side the vacuum level differs from that side's by +0.74 eV, in r²SCAN", "a bond in the sheet has changed by over 10%, so the barriers only say where the free sheet's edges would lie"]}, "run_times": ["starting structure from the learned potential PET-MAD, 2 runs (53 to 61 atoms): 67 to 71 s each on 16 vCPUs (AMD EPYC).", "r²SCAN+rVV10 relaxation in our DFT code, 2 runs (53 to 61 atoms): 848 to 1,556 s each on 16 vCPUs (AMD EPYC, Intel Xeon).", "r²SCAN+rVV10 single point in our DFT code, 2 runs (53 to 61 atoms): 150 to 182 s each on 16 vCPUs (AMD EPYC).", "r²SCAN+rVV10 single points on the whole and its two parts in our DFT code, 2 runs (53 to 61 atoms): 147 to 297 s each on 16 vCPUs (AMD EPYC)."]}